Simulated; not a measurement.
{"formula": "YMnS3", "space_group": "Pnma", "property": "altermagnetism and spin splitting", "method": {"name": "r²SCAN", "program": "dft", "known_error": "Its classing of a given order agreed with a second analysis for all 137 antiferromagnets in our tests, so it is as sure as the calculated order and structure."}, "notes": ["In the calculated order, spins are opposed in all of the Mn–Mn pairs at 3.30 Å and in none at 3.79 Å. The real crystal's pattern can be another.", "The remaining notes are on the crystal's structure and ground state.", "Without a U, r²SCAN can turn an insulating sulfide or selenide with moments into a metal, as r²SCAN did GaV₄S₈ in our tests, though most such metals had no gap in HSE06 either.", "r²SCAN can give a metal moments that are too large, or that the real one lacks, and can choose the wrong order."], "caution": "The crystal's structure or ground state is in some doubt; see the notes after the results.", "structure": {"cell": {"a": 7.717, "b": 3.794, "c": 12.698}, "sites": [["Y", "4c", 0.085, 0.25, 0.1686], ["Mn", "4c", 0.3463, 0.25, 0.9491], ["S", "4c", 0.2004, 0.25, 0.7881], ["S", "4c", 0.3465, 0.25, 0.5118], ["S", "4c", 0.4767, 0.25, 0.1138]], "relaxed_in": "r²SCAN", "starting_structure": "a calculated one from the Alexandria database"}, "values": {"is_altermagnet": false, "largest_spin_moment_within_a_sphere_μB": 3.62, "best_other_order_less_best_altermagnet_meV_per_magnetic_atom": -77}, "ground_state": {"method": "r²SCAN", "program": "dft", "energy_above_hull_meV_per_atom": 82, "magnetic_order": "antiferromagnetic", "kind_of_order_is_decided_in_this_method": false}, "notes_on_the_results": {"notes": ["It isn't an altermagnet, since an inversion takes one spin's atoms to the other's, which makes the two spins' bands the same at every k-point. Of the orders that were searched, the best altermagnet lies 77 meV per Mn higher. That compares the best order of each sort on the structure and k-points of the search's rougher runs, and so leaves out what each gains by relaxing.", "The remaining notes are on the crystal's structure and ground state.", "Another structure of this formula, one from Alexandria in space group Pnma too but with its atoms arranged differently, lies 67 meV per atom below the crystal.", "The magnetic order is undecided, since the lowest states are too close to rank with confidence.", "Against the structure on which the magnetic orders were first compared, the lowest one's relaxation shifts atoms by up to 0.05 Å."]}}